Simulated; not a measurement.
{"material": "amorphous SiO₂/largely crystalline HfO₂ with an oxide layer of 75% Y and 25% Ge", "family": "dipole layers between amorphous silica and largely crystalline hafnia", "design": {"dopant": "Y", "codopant": "Ge", "share": 25}, "added_cations_1e14_per_cm2": {"Ge": 1.81, "Y": 5.44}, "method": "Learned potentials made this structure. NEP89 quenched the two films, and PET-MAD relaxed them, and then, with every mass set to 25 u, melted the middle of the stack at 5000 K, held it at 3200 K for 4.5 ps, cooled it to 1400 K in 9 ps and then to 100 K, and relaxed it. r²SCAN at 500 eV (PAW, Γ point, dipole correction) then relaxed it for up to 12 steps, towards 0.12 eV/Å. Atoms tagged 0 stayed where the potentials put them, and those tagged 2 moved as one body. The undoped stacks' and crystalline oxides' values were calculated beforehand in the DFT code, with the same PAW files. A threshold shift is the vacuum step of a blank, which is the same stack with a layer of HfO₂, less this stack's.", "check_against_measurements": "This method missed its check: for six elements, differences between mean shifts were 0.32 V off, where 0.25 was allowed and predicting no change gives 0.44. That supports a large change's direction, and not its size. The other quantities are unchecked. No measured shift was compared for Ge. Measured with Y alone, in other stacks: −0.14 V for 0.1 nm of its oxide, and −0.22 V for 0.7 nm (Zheng et al., IEEE Transactions on Electron Devices, 2022).", "limits": "There is no silicon channel, gate metal or fixed charge, and the layer was put at the interface by hand. The potentials have no explicit long-range electrostatics. PET-MAD's energies favour large dipoles more than r²SCAN's do, so it probably exaggerates differences between layers. The slab's free faces can set its gap. The melt's height is fixed by an assumed volume for each oxide, which the added thickness mostly repeats.", "note": "This is one small glass. Its step scatters from glass to glass by 0.6 to 1.2 V, depending on the layer, so only the mean of many is a prediction. A state's shares are as the DFT code divides it among the atoms, and another division would give other shares.", "zero_of_the_shifts": "The blank only adds HfO₂ to HfO₂, which should shift nothing, yet its vacuum step lies 0.26 ± 0.05 V from that of the stack with no layer, for an unknown cause. So the zero of these shifts is unsure by about that much, and those from the blank were mostly more negative than the measured ones.", "threshold_shift_of_all_cells_V": {"mean": -0.322, "standard_error": 0.075, "cells": 128, "mean_from_the_stack_with_no_layer": -0.057}, "r2SCAN": {"vacuum_step_hafnia_less_silica_eV": -1.202, "slab_gap_eV": 4.401, "highest_filled_state_shares": {"Si": 0.0, "O": 0.95, "Hf": 0.05, "Y": 0.0, "Ge": 0.0}, "lowest_empty_state_shares": {"Si": 0.01, "O": 0.51, "Hf": 0.33, "Y": 0.11, "Ge": 0.04}, "threshold_shift_V": -0.202, "largest_force_left_eV_per_angstrom": 0.079, "dopants": {"Ge": {"effective_coordination_number": 3.97, "oxygen_bond_angstrom": 1.758, "share_of_its_oxygens_on_Si": 0.12, "share_of_its_oxygens_on_Hf": 0.88}, "Y": {"effective_coordination_number": 5.14, "oxygen_bond_angstrom": 2.257, "share_of_its_oxygens_on_Si": 0.38, "share_of_its_oxygens_on_Hf": 0.72}}, "Si_O_Si_bridges": 42, "oxygens_on_one_Si": 12, "O_O_bonds": 0}, "structure_from_the_learned_potentials": {"cell_angstrom": [10.5, 10.5, 29.0], "elements": "Si O Si O O Si Si O Si O O O O Si O Si O O O O Si O Si O O Si Si Si O O O O Si O O Si O O O Si O O O Si O Si O O O O O O O Si Si O O O O O O O Si Si Si O Si O O Si O O O Hf O O O Hf Hf O Hf O O O O O O O O O O Hf O O O Hf O O O Hf O O O O O Hf O O O Hf O Hf O Hf Hf O Hf O O O O O Hf Hf O Hf Hf O O O Hf O Hf Hf O O Hf O O O Hf O Hf Hf O O O Y O O Y O Y O O Ge O Y Ge Y O Y O O O", "tags": "000011000110111111111010000111101010110101001101010011001110000000001100122111212212122122211111112122112221221221221211122211112212211221222111111111111111111111111", "positions_angstrom": [[4.75, 7.036, 8.655], [2.42, 5.132, 5.909], [0.911, 1.338, 6.174], [9.968, 1.146, 5.405], [7.958, 9.091, 10.617], [7.448, 5.764, 9.311], [4.015, 5.354, 6.286], [6.361, 6.863, 8.865], [9.177, 10.267, 5.838], [10.311, 8.4, 9.83], [4.285, 9.148, 13.008], [8.077, 5.046, 8.007], [2.616, 7.226, 12.264], [4.05, 1.756, 10.846], [6.825, 4.597, 10.228], [3.205, 8.136, 13.515], [2.698, 5.474, 10.298], [10.022, 7.531, 15.149], [4.493, 0.96, 9.49], [2.301, 8.097, 9.681], [1.511, 4.77, 9.403], [4.184, 5.686, 7.895], [2.99, 7.011, 10.705], [8.884, 2.545, 8.119], [4.571, 6.675, 5.498], [6.017, 2.934, 6.261], [1.333, 4.062, 6.502], [8.161, 0.238, 10.62], [1.929, 8.545, 14.504], [8.593, 5.721, 13.767], [2.459, 1.772, 11.114], [9.097, 10.41, 7.478], [1.357, 2.832, 11.807], [2.568, 8.235, 5.518], [4.763, 2.957, 14.26], [8.727, 3.839, 7.146], [9.516, 7.77, 12.365], [7.031, 1.006, 9.747], [7.56, 3.459, 6.057], [8.975, 7.347, 13.85], [10.188, 4.301, 6.509], [7.954, 0.513, 12.181], [1.618, 2.688, 5.668], [0.97, 7.788, 8.87], [0.734, 6.126, 8.896], [9.093, 7.923, 10.773], [4.386, 8.223, 7.594], [0.071, 2.191, 12.512], [6.209, 0.022, 7.513], [9.562, 0.709, 9.914], [0.701, 8.116, 7.336], [10.209, 9.089, 5.317], [0.863, 3.771, 10.51], [5.688, 2.068, 13.264], [6.171, 10.5, 5.883], [0.667, 1.459, 7.773], [8.543, 6.515, 10.239], [4.63, 3.264, 10.718], [4.491, 7.302, 10.235], [5.818, 1.536, 5.422], [7.659, 10.104, 5.308], [1.819, 3.884, 8.024], [4.148, 8.184, 5.972], [5.887, 1.155, 8.623], [1.2, 8.951, 6.032], [4.926, 4.071, 5.869], [9.696, 1.158, 8.364], [5.078, 9.391, 5.382], [2.166, 3.603, 13.004], [5.825, 4.152, 11.391], [1.77, 10.483, 6.043], [5.759, 2.565, 7.832], [6.516, 7.759, 20.087], [4.342, 2.515, 23.268], [0.342, 9.518, 21.68], [7.008, 4.196, 20.092], [0.606, 9.173, 17.276], [7.095, 9.521, 19.348], [7.008, 7.765, 22.165], [3.884, 6.988, 14.476], [4.345, 6.014, 23.267], [3.199, 0.766, 23.69], [4.099, 2.665, 19.348], [5.641, 7.763, 23.638], [1.519, 7.929, 19.901], [0.344, 6.017, 21.679], [5.593, 9.517, 21.681], [6.509, 1.077, 14.245], [0.389, 4.265, 23.634], [8.118, 2.515, 21.876], [8.121, 6.015, 21.874], [3.429, 4.2, 18.413], [7.357, 9.837, 17.36], [0.442, 6.421, 17.684], [1.696, 4.424, 19.96], [6.413, 5.924, 19.238], [5.009, 1.254, 16.777], [9.012, 8.915, 19.178], [8.449, 4.265, 23.687], [10.499, 5.742, 19.513], [5.59, 2.516, 21.681], [3.201, 7.766, 23.689], [6.914, 0.848, 20.039], [8.621, 6.256, 19.12], [0.339, 2.514, 21.677], [9.594, 2.514, 23.264], [3.198, 4.266, 23.692], [1.79, 3.032, 17.793], [5.64, 4.264, 23.637], [9.597, 9.514, 23.268], [4.303, 5.993, 19.192], [9.593, 6.014, 23.265], [0.392, 0.766, 23.637], [5.598, 3.064, 16.219], [1.757, 4.265, 22.164], [2.871, 9.516, 21.877], [0.713, 10.001, 15.402], [5.593, 6.014, 21.68], [3.73, 3.959, 16.367], [5.346, 9.072, 15.601], [9.845, 3.879, 18.92], [8.451, 0.767, 23.692], [4.344, 9.515, 23.266], [7.007, 0.765, 22.166], [7.489, 3.354, 15.208], [8.9, 3.324, 17.203], [5.051, 7.17, 16.154], [1.731, 5.323, 15.176], [2.868, 2.516, 21.879], [2.871, 6.014, 21.878], [6.055, 2.593, 19.432], [5.641, 0.767, 23.639], [1.757, 0.764, 22.162], [0.323, 9.763, 19.246], [5.174, 5.299, 12.273], [8.119, 9.516, 21.884], [1.759, 7.765, 22.163], [5.054, 9.492, 18.461], [8.45, 7.762, 23.691], [0.391, 7.766, 23.636], [7.006, 4.265, 22.163], [5.611, 4.238, 17.969], [1.47, 6.964, 16.027], [0.833, 2.425, 19.424], [5.896, 5.459, 15.281], [7.595, 8.071, 14.25], [6.647, 3.105, 12.419], [1.705, 3.01, 15.533], [10.037, 2.737, 15.762], [7.226, 2.387, 17.68], [3.704, 4.892, 13.74], [10.07, 1.103, 18.649], [8.824, 7.531, 17.271], [8.511, 5.283, 16.578], [3.266, 7.339, 17.098], [5.675, 10.178, 16.921], [9.547, 0.025, 14.665], [8.896, 1.819, 13.767], [7.608, 5.106, 15.055], [3.617, 8.0, 19.295], [6.552, 7.041, 17.487], [6.37, 9.611, 13.307], [4.873, 1.16, 12.172], [1.93, 0.926, 15.376], [1.679, 0.648, 20.026]]}, "structure_after_r2SCAN": {"cell_angstrom": [10.5, 10.5, 29.0], "elements": "Si O Si O O Si Si O Si O O O O Si O Si O O O O Si O Si O O Si Si Si O O O O Si O O Si O O O Si O O O Si O Si O O O O O O O Si Si O O O O O O O Si Si Si O Si O O Si O O O Hf O O O Hf Hf O Hf O O O O O O O O O O Hf O O O Hf O O O Hf O O O O O Hf O O O Hf O Hf O Hf Hf O Hf O O O O O Hf Hf O Hf Hf O O O Hf O Hf Hf O O Hf O O O Hf O Hf Hf O O O Y O O Y O Y O O Ge O Y Ge Y O Y O O O", "tags": "000011000110111111111010000111101010110101001101010011001110000000001100122111212212122122211111112122112221221221221211122211112212211221222111111111111111111111111", "positions_angstrom": [[4.75, 7.036, 8.655], [2.42, 5.132, 5.909], [0.911, 1.338, 6.174], [9.968, 1.146, 5.405], [7.915, 9.144, 10.443], [7.464, 5.781, 9.294], [4.015, 5.354, 6.286], [6.361, 6.863, 8.865], [9.177, 10.267, 5.838], [10.33, 8.448, 9.804], [4.208, 9.271, 12.607], [8.077, 5.046, 8.007], [2.529, 7.24, 12.169], [4.037, 1.803, 10.798], [6.883, 4.582, 10.179], [3.182, 8.295, 13.266], [2.697, 5.464, 10.253], [9.987, 7.815, 14.978], [4.487, 0.959, 9.475], [2.324, 8.104, 9.62], [1.49, 4.78, 9.377], [4.184, 5.686, 7.895], [2.974, 7.004, 10.64], [8.884, 2.545, 8.119], [4.571, 6.675, 5.498], [6.017, 2.934, 6.261], [1.333, 4.062, 6.502], [8.154, 0.271, 10.579], [1.964, 8.793, 14.269], [8.626, 5.912, 13.646], [2.448, 1.849, 11.075], [9.097, 10.41, 7.478], [1.341, 2.904, 11.752], [2.568, 8.235, 5.518], [4.745, 3.145, 14.084], [8.727, 3.839, 7.146], [9.447, 7.981, 12.27], [7.034, 1.076, 9.741], [7.56, 3.459, 6.057], [8.917, 7.54, 13.735], [10.188, 4.301, 6.509], [7.958, 0.492, 12.144], [1.618, 2.688, 5.668], [0.97, 7.788, 8.87], [0.713, 6.138, 8.897], [9.057, 8.006, 10.677], [4.386, 8.223, 7.594], [0.086, 2.261, 12.502], [6.209, 0.022, 7.513], [9.573, 0.735, 9.917], [0.701, 8.116, 7.336], [10.209, 9.089, 5.317], [0.798, 3.803, 10.462], [5.666, 2.168, 13.199], [6.171, 10.5, 5.883], [0.667, 1.459, 7.773], [8.549, 6.564, 10.205], [4.636, 3.303, 10.645], [4.485, 7.295, 10.227], [5.818, 1.536, 5.422], [7.659, 10.104, 5.308], [1.819, 3.884, 8.024], [4.148, 8.184, 5.972], [5.887, 1.155, 8.623], [1.2, 8.951, 6.032], [4.926, 4.071, 5.869], [9.696, 1.158, 8.364], [5.078, 9.391, 5.382], [2.138, 3.773, 12.881], [5.85, 4.172, 11.314], [1.77, 10.483, 6.043], [5.759, 2.565, 7.832], [6.534, 8.265, 19.792], [4.284, 3.017, 22.974], [0.284, 10.02, 21.385], [6.919, 4.657, 19.816], [0.878, 9.672, 17.091], [7.018, 10.019, 18.991], [6.95, 8.267, 21.871], [3.989, 7.215, 14.186], [4.286, 6.516, 22.972], [3.141, 1.268, 23.395], [3.912, 3.169, 19.035], [5.583, 8.265, 23.343], [1.426, 8.468, 19.622], [0.286, 6.519, 21.385], [5.534, 10.019, 21.387], [6.465, 1.15, 14.164], [0.331, 4.767, 23.34], [8.06, 3.017, 21.582], [8.062, 6.517, 21.58], [3.351, 4.745, 18.067], [7.257, 10.283, 16.99], [0.378, 6.874, 17.461], [1.66, 4.924, 19.677], [6.347, 6.404, 19.01], [4.883, 1.642, 16.499], [8.974, 9.474, 18.758], [8.39, 4.767, 23.393], [10.384, 6.187, 19.252], [5.531, 3.018, 21.386], [3.142, 8.268, 23.394], [6.811, 1.324, 19.749], [8.542, 6.748, 18.875], [0.281, 3.016, 21.382], [9.536, 3.016, 22.97], [3.14, 4.768, 23.398], [1.674, 3.616, 17.452], [5.582, 4.766, 23.342], [9.538, 10.016, 22.973], [4.243, 6.503, 18.946], [9.535, 6.516, 22.97], [0.334, 1.268, 23.342], [5.545, 3.462, 16.017], [1.699, 4.767, 21.869], [2.812, 10.018, 21.583], [0.874, 10.354, 15.182], [5.534, 6.516, 21.386], [3.69, 4.432, 16.029], [5.208, 9.351, 15.32], [9.773, 4.333, 18.771], [8.392, 1.269, 23.397], [4.286, 10.017, 22.972], [6.949, 1.267, 21.872], [7.401, 3.523, 14.97], [8.936, 3.36, 17.157], [5.053, 7.404, 15.876], [1.649, 5.669, 14.873], [2.809, 3.018, 21.584], [2.813, 6.516, 21.583], [5.88, 3.071, 19.208], [5.582, 1.269, 23.344], [1.698, 1.266, 21.868], [0.318, 10.182, 18.971], [5.231, 5.362, 12.156], [8.061, 10.018, 21.589], [1.701, 8.267, 21.869], [4.99, 9.904, 18.122], [8.392, 8.264, 23.397], [0.333, 8.268, 23.341], [6.948, 4.767, 21.869], [5.483, 4.702, 17.746], [1.396, 7.269, 15.767], [0.85, 2.972, 19.137], [5.954, 5.678, 15.113], [7.521, 8.213, 14.202], [6.673, 3.11, 12.308], [1.53, 3.385, 15.205], [9.918, 3.04, 15.501], [7.068, 2.809, 17.498], [3.698, 5.084, 13.583], [9.979, 1.786, 18.212], [8.707, 7.882, 16.975], [8.503, 5.467, 16.475], [3.229, 7.571, 16.783], [5.574, 10.573, 16.538], [9.6, 0.248, 14.66], [8.828, 1.95, 13.685], [7.677, 5.253, 14.945], [3.484, 8.472, 18.86], [6.521, 7.444, 17.229], [6.262, 9.72, 13.149], [4.849, 1.235, 12.133], [1.996, 1.334, 15.1], [1.551, 1.148, 19.717]]}, "run_times": ["melt and quench of 2 cells with the learned potential PET-MAD, 64 runs (165 atoms): 2,286 to 6,324 s each on 4 vCPUs (AMD EPYC, Intel Xeon).", "r²SCAN relaxation, 128 runs (165 atoms): 93 to 1,275 s each on 16 vCPUs (AMD EPYC, Intel Xeon).", "HSE06 single point, 4 runs (165 atoms): 415 to 929 s each on 16 vCPUs (AMD EPYC, Intel Xeon)."]}